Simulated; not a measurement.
{"formula": "Mg2Sn", "space_group": "Fm-3m", "property": "relaxed structure and ground state", "method": {"name": "revPBE", "program": "dft", "in_general": "The crystal is relaxed with density functional theory in a plane-wave PAW code, using revPBE, a GGA functional, with spin. DFT starts from a learned potential's guess (PET-MAD or PET-OMat) where that lies near the starting structure, and from the starting structure too where the guess goes far. A few collinear magnetic orders are tried wherever a moment survives, and the relaxation keeps the starting symmetry unless such an order lowers it. All this is at 0 K, for perfectly ordered crystals, without zero-point energy, spin–orbit coupling, a Hubbard U or long-range dispersion forces."}, "structure": {"cell": {"a": 6.87}, "sites": [["Mg", "8c", 0.25, 0.25, 0.25], ["Sn", "4a", 0, 0, 0]], "relaxed_in": "revPBE", "starting_structure": "a measured one from the Crystallography Open Database", "before_relaxation": {"space_group": "Fm-3m", "cell": {"a": 6.759}, "sites": [["Mg", "8c", 0.25, 0.25, 0.25], ["Sn", "4a", 0, 0, 0]]}}, "values": {"volume_Å3_per_atom": 27.02, "density_g_per_cm3": 3.43, "formation_energy_eV_per_atom": -0.18, "band_gap_eV": 0.0, "magnetic_order": "none"}, "measured": ["Measured at an unlisted temperature: a = 6.759 Å (Brauer and Tiesler, Zeitschrift für anorganische und allgemeine Chemie 262, 319, 1950; COD 1537878). The relaxed volume is 5.0% larger."], "notes_on_the_results": {"notes": ["Relaxed Mg₂Sn: space group Fm-3m, 3 atoms in the primitive cell, 27.02 Å³ per atom, 3.43 g/cm³", "Neighbours: Mg has 4 Sn at 2.97 Å and 6 Mg at 3.44 Å. Sn has 8 Mg at 2.97 Å [cube].", "Formation energy: −0.180 eV per atom, from hcp Mg (space group P6_3/mmc) and grey Sn (space group Fd-3m).", "Magnetism: no moments survive from a start with parallel spins.", "Band gap (revPBE): none, as the valence and conduction bands overlap, by at least 0.17 eV. The density of states at the Fermi level, averaged over about 0.1 eV, is 0.08 per eV per atom."]}, "run_times": {"this_calculation": ["revPBE single point, 3 runs (3 atoms): from 1 s (5×5×5 k-mesh, spin-polarised) to 1 s (7×7×7 k-mesh, light settings) on 4 vCPUs (AMD EPYC), summing to 3 s.", "revPBE relaxation, 2 runs (3 atoms): 4 s (8×8×8 k-mesh, 4 steps) and 4 s (14×14×14 k-mesh, 2 steps) on 4 vCPUs.", "revPBE single point with band energies, 3 runs (3 atoms, 8×8×8 k-mesh): from 1 s (bands at 18 k-points) to 4 s (bands at 298 k-points) on 4 vCPUs (AMD EPYC), summing to 7 s.", "Together these used 72 vCPU-seconds."]}}